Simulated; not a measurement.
{"formula": "FeB4O7", "space_group": "P2_1/m", "property": "effective masses", "method": {"name": "r²SCAN+U without spin–orbit coupling or phonons, as the bare bands' conductivity masses, averaged over each edge's carriers at 300 K", "program": "The DFT code and BoltzTraP2 26.3.1"}, "notes": ["A carrier's mass is the harmonic mean over directions.", "The distance to the next band is the least at one k-point, among the states within 0.1 eV of the edge.", "The masses are averaged over magnetic domains.", "The moments are held in their order, which a real crystal may have lost at 300 K. Another order, even of nearly the same energy, can halve or double a heavy mass.", "Values are capped at 50 mₑ. A heavier mass is only rough, and the interpolation's noise can make it far too light.", "These masses can depend strongly on the U, and with the same U two codes differed by a quarter in one of our tests. Real carriers in such a crystal may hop as small polarons, which are left out.", "The remaining notes are on the crystal's structure and ground state.", "In our tests on oxides, the gap in r²SCAN with a U missed measured ones by 0.5 eV on average, and was about as often too wide as too narrow.", "r²SCAN+U can choose the wrong magnetic order, or give one to a crystal that really has none.", "With a U, an order of the d orbitals can distort a crystal far more than it really does."], "caution": "Some of these results are doubtful; see the notes after them.", "values": {"electron_mass_mₑ": "over 50", "electron_masses_by_direction_mₑ": {"along b": "over 50", "at 20° from a": "over 50", "at 20° from the normal to the ab plane": "over 50"}, "electron_density_of_states_mass_mₑ": 27, "effective_density_of_conduction_states_at_300_K_per_cm3": 3.5e+21, "distance_to_the_next_conduction_band_of_its_spin_eV": 0.02, "hole_mass_mₑ": "over 50", "hole_masses_by_direction_mₑ": {"at 8° from c": "over 50", "along b": "over 50", "at 8° from the normal to the bc plane": "over 50"}, "hole_density_of_states_mass_mₑ": 28, "effective_density_of_valence_states_at_300_K_per_cm3": 3.7e+21, "distance_to_the_next_valence_band_of_its_spin_eV": 0.0}, "structure": {"cell": {"a": 6.322, "b": 5.188, "c": 6.362, "beta": 117.66}, "sites": [["Fe", "2e", 0.2276, 0.25, 0.2258], ["B", "2e", 0.6847, 0.25, 0.9213], ["B", "2e", 0.9188, 0.25, 0.6816], ["B", "4f", 0.296, 0.5002, 0.7056], ["O", "2e", 0.1922, 0.25, 0.756], ["O", "2e", 0.7569, 0.25, 0.1924], ["O", "2e", 0.913, 0.25, 0.9104], ["O", "4f", 0.1912, 0.5228, 0.452], ["O", "4f", 0.4488, 0.5233, 0.1874]], "relaxed_in": "r²SCAN+U (U = 2.5 eV on Fe)", "starting_structure": "a calculated one from the Materials Project"}, "ground_state": {"method": "r²SCAN+U", "program": "dft", "energy_above_hull_meV_per_atom": 7, "magnetic_order": "antiferromagnetic"}, "notes_on_the_results": {"notes": ["Electrons: 130 mₑ along b, 170 at 20° from a and 280 at 20° from the normal to the ab plane, with a harmonic mean of 170. Their density-of-states mass, with all bands and valleys, is 26.8 mₑ. At the edge's own wavevector, the next band of its spin lies 0.05 eV higher. Among the states within 0.1 eV of the edge, that vertical distance falls to about 0.02 eV.", "Holes: 67 mₑ at 8° from c, 87 along b and 110 at 8° from the normal to the bc plane, with a harmonic mean of 84. Their density-of-states mass, with all bands and valleys, is 27.8 mₑ. At the edge's own wavevector, the next band of its spin lies 0.07 eV lower. Among the states within 0.1 eV of the edge, that vertical distance falls to zero.", "The magnetic cell is twice as large as the crystal's primitive cell. That folds the bands, so the next band can be the same one, brought from another wavevector.", "The remaining notes are on the crystal's structure and ground state.", "The crystal's structure is within 0.1 Å of space group Cmcm.", "The crystal's relaxation began in space group Cmcm with 24 atoms in the primitive cell, and didn't keep that symmetry."], "on_the_method": {"known_error": "We have no test on magnets or on bands as narrow as its electrons' and holes', whose masses depend strongly on the functional and the U, and whose real carriers often hop as small polarons."}}, "run_times": {"this_property": ["r²SCAN+U single point with band energies, 5 runs (48 atoms, 108 k-points, spin-polarised): from 52 s (bands at 2 k-points) to 2.9 min (bands at 320 k-points) on 16 vCPUs (AMD EPYC), summing to 9.6 min.", "BoltzTraP2, band interpolation and Boltzmann transport (48 atoms, 14 bands, 88 irreducible k-points): 5 s on 4 vCPUs (Intel Xeon).", "Together these used 2.6 vCPU-hours."]}}